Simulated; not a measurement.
{"formula": "NiTi2O5", "space_group": "Cmcm", "property": "magnetic ground state among collinear orders", "method": {"name": "r²SCAN+U (U = 2.4 eV on Ni and 1.4 eV on Ti)", "program": "dft", "known_error": "On oxides and halides with a U in our tests, it told rightly whether a magnet has a net moment or is an antiferromagnet in 158 of 184, missed measured ordered moments by 0.3 μB on average, and gave an order to 10 of 11 that really have none."}, "notes": ["The moments are spins alone, and a site's is that within a sphere whose radius is about 0.4 of its atom's shortest bond.", "A label such as O1 counts that element's sites, in the structure's order.", "In our tests on oxides of divalent Mn or Ni, the gap in r²SCAN with a U was mostly too narrow, by up to 1.8 eV."], "caution": "Some of these results are doubtful; see the notes after them.", "values": {"magnetic_order": "antiferromagnetic", "kind_of_order_is_decided_in_this_method": true, "net_moment_μB_per_formula_unit": 0.0, "site_moments_μB": {"Ni": [1.68, -1.68], "O1": [0.06, -0.06], "O3": [0.03, -0.03]}, "list_of_orders": [{"order": "the ground state's order (spins opposed in none of the Ni–Ni pairs at 3.79 Å, none at 5.17 Å and all at 5.44 Å)", "energy_meV_per_magnetic_atom": -2.1}, {"order": "spins opposed in none of the Ni–Ni pairs at 3.79 Å, all at 5.17 Å and none at 5.44 Å", "energy_meV_per_magnetic_atom": -2.1}, {"order": "spins opposed in none of the Ni–Ni pairs at 3.79 Å, none at 5.17 Å and half at 5.44 Å", "energy_meV_per_magnetic_atom": -1.1}, {"order": "spins opposed in none of the Ni–Ni pairs at 3.79 Å, all at 5.17 Å and half at 5.44 Å", "energy_meV_per_magnetic_atom": -0.9}, {"order": "parallel spins", "energy_meV_per_magnetic_atom": 0}, {"order": "spins opposed in all of the Ni–Ni pairs at 3.79 Å, half at 5.17 Å and half at 5.44 Å", "energy_meV_per_magnetic_atom": 1.9}]}, "structure": {"cell": {"a": 3.789, "b": 9.612, "c": 9.963}, "sites": [["Ni", "4c", 0, 0.1941, 0.25], ["Ti", "8f", 0, 0.1354, 0.5678], ["O", "4c", 0, 0.7758, 0.25], ["O", "8f", 0, 0.0468, 0.1128], ["O", "8f", 0, 0.3153, 0.0624]], "relaxed_in": "r²SCAN+U (U = 2.4 eV on Ni and 1.4 eV on Ti)", "starting_structure": "a calculated one from the Open Quantum Materials Database"}, "ground_state": {"method": "r²SCAN+U", "program": "dft", "energy_above_hull_meV_per_atom": 34}, "notes_on_the_results": {"notes": ["By their coarse meshes of k-points, the list's energies can be several meV off.", "Spins are parallel out to 5.17 Å, and opposed in all of the Ni–Ni pairs at 5.44 Å and in all at 6.22 Å. The spins form alternating (001) layers, 5.0 Å apart.", "This is the lowest state found from ten collinear starts. The list's distances and energies, per Ni, are from rougher runs with fewer k-points, on the structure relaxed from parallel spins. With the full k-points, and relaxed only where that promised a gain, this state lies 2.1 meV per Ni below parallel spins. The list leaves out further states, from +0.3 up."]}}